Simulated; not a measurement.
{"formula": "Li3CeSc2Se6", "space_group": "C2/m", "property": "Bader charges", "method": {"name": "r²SCAN, with Bader's analysis of the density", "program": "our DFT code", "known_error": "In our tests on over 100 crystals, our DFT code's and VASP's mean charges of an element differed by 0.01 e in the median, and by about 0.3 e at most, in perchlorates, where our DFT code's match a calculation with all the electrons."}, "notes": ["A Bader charge is not an oxidation state: in a salt it's usually smaller, and in an alloy it also counts how the atoms share the space.", "Our own script averages the atoms' charges, and gives any maximum of the density on a bond between two like atoms of a non-metal or metalloid to those atoms.", "The remaining notes are on the crystal's structure and ground state.", "r²SCAN leaves the 4f electron of trivalent Ce at the Fermi level, which can make an insulator a metal. A partly filled 4f shell has several states in r²SCAN, and a calculation can end in one that is up to 0.1 eV per atom above the lowest.", "Beside the open 4f shell of trivalent Ce, Eu or Yb, the gap in r²SCAN usually opens at the 4f levels, and was 4 to 8 times too narrow in our tests on five oxides.", "r²SCAN can choose the wrong magnetic order, or give one to a crystal that really has none."], "caution": "The crystal's structure or ground state is in some doubt; see the notes after the results.", "values": {"mean_charges_e": {"Li": 0.91, "Ce": 1.78, "Sc": 1.82, "Se": -1.36}, "mean_basin_volumes_Å3": {"Li": 4.1, "Ce": 20.3, "Sc": 10.9, "Se": 35.5}}, "structure": {"cell": {"a": 6.923, "b": 11.999, "c": 6.838, "beta": 109.72}, "sites": [["Li", "2a", 0, 0, 0], ["Li", "4g", 0, 0.3315, 0], ["Ce", "2d", 0, 0.5, 0.5], ["Sc", "4h", 0, 0.1668, 0.5], ["Se", "4i", 0.227, 0, 0.7481], ["Se", "8j", 0.2406, 0.1778, 0.2551]], "relaxed_in": "r²SCAN", "starting_structure": "a calculated one from the Alexandria database"}, "ground_state": {"method": "r²SCAN", "program": "our DFT code", "energy_above_hull_meV_per_atom": 16, "magnetic_order": "ferromagnetic", "kind_of_order_is_decided_in_this_method": false}, "notes_on_the_results": {"notes": ["The remaining notes are on the crystal's structure and ground state.", "The magnetic order is undecided, since the lowest states are too close to rank with confidence."]}, "run_times": {"this_property": ["Our DFT code, r²SCAN single point with Bader charges (12 atoms, 160 k-points, spin-polarised): 65 s on 16 vCPUs (Intel Xeon)."]}}